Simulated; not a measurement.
{"formula": "CaLaGa3O7", "space_group": "Cmm2", "property": "Bader charges", "method": {"name": "r²SCAN, with Bader's analysis of the density", "program": "our DFT code", "known_error": "In our tests on over 100 crystals, our DFT code's and VASP's mean charges of an element differed by 0.01 e in the median, and by about 0.3 e at most, in perchlorates, where our DFT code's match a calculation with all the electrons."}, "notes": ["Sites are numbered by element in the order of the structure's list, and are given only where an element's atoms differ by 0.05 e or more.", "A Bader charge is not an oxidation state: in a salt it's usually smaller, and in an alloy it also counts how the atoms share the space.", "Our own script averages the atoms' charges, and gives any maximum of the density on a bond between two like atoms of a non-metal or metalloid to those atoms.", "The remaining notes are on the crystal's structure and ground state.", "The gap in r²SCAN is typically 20 to 30% too narrow, by our tests."], "values": {"mean_charges_e": {"Ca": 1.65, "La": 2.24, "Ga": 1.88, "O": -1.36}, "charges_of_unlike_sites_e": {"Ga1": 1.92, "Ga2": 1.86, "Ga3": 1.87}, "mean_basin_volumes_Å3": {"Ca": 12.8, "La": 18.9, "Ga": 8.9, "O": 15.4}}, "structure": {"cell": {"a": 11.117, "b": 11.372, "c": 5.267}, "sites": [["Ca", "4d", 0.1589, 0, 0], ["La", "4e", 0, 0.3357, 0.0256], ["Ga", "4c", 0.25, 0.25, 0.5288], ["Ga", "4d", 0.3514, 0, 0.5524], ["Ga", "4e", 0, 0.14, 0.4822], ["O", "2a", 0, 0, 0.3125], ["O", "2b", 0, 0.5, 0.7105], ["O", "4d", 0.3608, 0, 0.2108], ["O", "4e", 0, 0.1399, 0.8239], ["O", "8f", 0.124, 0.2179, 0.3166], ["O", "8f", 0.2139, 0.3756, 0.733]], "relaxed_in": "r²SCAN", "starting_structure": "a calculated one from the Materials Project"}, "ground_state": {"method": "r²SCAN", "program": "our DFT code", "energy_above_hull_meV_per_atom": 2, "magnetic_order": "none"}, "run_times": {"this_property": ["Our DFT code, r²SCAN single point with Bader charges (24 atoms, 128 k-points): 22 s on 16 vCPUs (AMD EPYC)."]}}